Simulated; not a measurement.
{"formula": "HfAs2", "space_group": "Pnma", "property": "Seebeck coefficient against doping and temperature", "of": {"carriers": "holes"}, "method": {"name": "Boltzmann equation at a constant relaxation time, on r²SCAN's bands with spin–orbit coupling", "program": "The DFT code and BoltzTraP2 26.3.1", "known_error": "In our tests on six undoped semimetals at 300 K, it had the wrong sign in four, and missed the measured coefficients by 9 to 177 μV/K. In later tests with the DFT code on ScAs and WSi₂, whose bands overlap by over 1 eV, it had the right signs, and missed their small coefficients by up to 7 μV/K. Our only test on a doped crystal whose bands overlap by over 0.1 eV in r²SCAN was Cu₃SbSe₄, which is really a semiconductor, and there it missed measured coefficients by up to 340 μV/K. Our checks add no k-points between the lines that a note describes, so a value can occasionally be off by several times what they show, above all where many bands cross near an edge, as in a supercell."}, "notes": ["Each mass is that of one parabolic band with as many holes and the same conductivity or Seebeck coefficient. Those are of the holes alone, and count the undoped crystal's own among them.", "The values without an axis are for grains of all orientations side by side.", "While one sign of carrier conducts, the coefficient depends on how the relaxation time changes with energy, and not on its length. The second set of values has scattering in proportion to the density of states, which in doped crystals missed measurements by more, nearly always falling short, and sometimes had the wrong sign. Among undoped semimetals it had the measured sign in CoSi, NbP, NbAs, TaAs and ScAs, but on r²SCAN's bands not in Fe₂VAl.", "Doping only moves the Fermi level in the static crystal's bands, which is crude at 10²¹ per cm³. Phonon drag and polarons are left out, and whether the crystal can be so doped or so heated isn't calculated."], "caution": "Some of these results are doubtful; see the notes after them.", "structure": {"cell": {"a": 6.801, "b": 3.697, "c": 8.975}, "sites": [["Hf", "4c", 0.2262, 0.25, 0.1618], ["As", "4c", 0.0816, 0.25, 0.8522], ["As", "4c", 0.1183, 0.25, 0.4579]], "relaxed_in": "r²SCAN", "starting_structure": "a calculated one from the Materials Project"}, "values": {"net_doping_per_cm3": [1e+18, 1e+19, 1e+20, 1e+21], "seebeck_coefficient_microvolt_per_K": {"300 K": [-12, -12, -6, 17], "600 K": [-12, -11, -4, 33], "900 K": [-10, -9, -3, 42]}, "seebeck_coefficient_with_scattering_by_density_of_states_microvolt_per_K": {"300 K": [12, 13, 19, 19], "600 K": [16, 16, 17, 22], "900 K": [20, 20, 21, 22]}, "seebeck_coefficient_by_axis_microvolt_per_K": {"a": {"300 K": [-39, -39, -37, 7], "600 K": [-54, -54, -51, 20], "900 K": [-58, -58, -54, 22]}, "b": {"300 K": [15, 15, 19, 20], "600 K": [27, 28, 34, 38], "900 K": [31, 32, 38, 53]}, "c": {"300 K": [-5, -4, 3, 18], "600 K": [0, 1, 10, 33], "900 K": [2, 3, 10, 38]}}, "conductivity_over_relaxation_time_1e18_per_ohm_m_s": {"300 K": [45, 45, 44, 68], "600 K": [50, 50, 49, 68], "900 K": [55, 55, 55, 70]}, "conductivity_over_relaxation_time_by_axis_1e18_per_ohm_m_s": {"a": {"300 K": [60, 59, 53, 44], "600 K": [63, 62, 58, 47], "900 K": [67, 67, 64, 54]}, "b": {"300 K": [53, 54, 56, 120], "600 K": [60, 60, 63, 110], "900 K": [69, 70, 72, 110]}, "c": {"300 K": [23, 23, 23, 42], "600 K": [26, 26, 26, 41], "900 K": [30, 30, 30, 41]}}, "undoped_seebeck_coefficient_microvolt_per_K": {"300 K": -12, "600 K": -12, "900 K": -10}, "undoped_seebeck_coefficient_with_scattering_by_density_of_states_microvolt_per_K": {"300 K": 12, "600 K": 16, "900 K": 20}, "undoped_seebeck_coefficient_by_axis_microvolt_per_K": {"a": {"300 K": -39, "600 K": -54, "900 K": -58}, "b": {"300 K": 15, "600 K": 27, "900 K": 31}, "c": {"300 K": -5, "600 K": 0, "900 K": 2}}, "undoped_conductivity_over_relaxation_time_1e18_per_ohm_m_s": {"300 K": 45, "600 K": 50, "900 K": 55}, "undoped_conductivity_over_relaxation_time_by_axis_1e18_per_ohm_m_s": {"a": {"300 K": 60, "600 K": 63, "900 K": 67}, "b": {"300 K": 53, "600 K": 60, "900 K": 69}, "c": {"300 K": 23, "600 K": 26, "900 K": 30}}, "undoped_carriers_of_each_sign_per_cm3": {"300 K": 2.5e+20, "600 K": 3e+20, "900 K": 3.7e+20}, "fermi_level_below_the_valence_band_top_eV": {"300 K": [0.27, 0.27, 0.29, 0.49], "600 K": [0.27, 0.27, 0.29, 0.49], "900 K": [0.28, 0.28, 0.3, 0.48]}, "conductivity_mass_in_electron_masses": {"300 K": [0.24, 0.24, 0.25, 0.43], "600 K": [0.27, 0.27, 0.28, 0.44], "900 K": [0.31, 0.31, 0.32, 0.45]}, "seebeck_mass_in_electron_masses": {"300 K": [0.38, 0.38, 0.41, 0.64], "600 K": [0.47, 0.47, 0.49, 0.68], "900 K": [0.54, 0.54, 0.55, 0.7]}, "highest_power_factor_over_relaxation_time_1e10_W_per_m_K2_s": {"300 K": 2.6, "600 K": 7.4, "900 K": 12}, "doping_at_that_power_factor_per_cm3": {"300 K": 6e+20, "600 K": 1e+21, "900 K": 1e+21}, "seebeck_coefficient_at_that_power_factor_microvolt_per_K": {"300 K": 22, "600 K": 33, "900 K": 42}, "overlap_of_these_bands_eV": 0.57}, "ground_state": {"method": "r²SCAN", "program": "dft", "energy_above_hull_meV_per_atom": 0, "magnetic_order": "none"}, "notes_on_the_results": {"notes": ["The undoped crystal's own electrons and holes change the coefficient by 10 μV/K or more up to 10²⁰ per cm³ at 300 K, up to 10²⁰ at 600 K and up to 10²¹ at 900 K, and the second set's often at heavier doping and lower temperature too. Those values, of which some even have their sign reversed, hang on the overlap, and on giving electrons and holes the same relaxation time. r²SCAN can close a real gap.", "The bands have an overlap of 0.57 eV, against an overlap of 0.56 eV without spin–orbit coupling. A narrow gap or an overlap can change much with the method, and these results with it.", "Within 0.3 eV of their top, the valence bands have maxima at a point near k = (0.33, 0, 0) (2 valleys). Here k is in the reciprocal axes of the conventional cell. Valleys with a barrier of under 15 meV between them count as one. Where two bands cross, the interpolation can make the crossing look like a valley.", "The sums count the calculated bands' states within 1.2 eV of the band edges, with BoltzTraP2's limit on the Fermi function's argument (fd._FD_XMAX) set to 60. For the second set, our script finds the mean squared velocity at each energy in bins of 0.005 meV, on up to eight randomly shifted k-meshes.", "BoltzTraP2 interpolated the bands from 1,464 k-points that symmetry leaves distinct, and misses further points near the edges by about 4 meV. The crystal's lattice planes lie up to 9.0 Å apart, so each k-point near a band edge was put on a line of 12 across the zone, at right angles to those planes. As a check, the sums were repeated with lines of half as many, and with a Fourier series that is smoother from one line to the next, and on a coarser mesh of the interpolated bands, each time with other random shifts. That changes the given tables of Seebeck coefficients and conductivities by 3% or less, with a coefficient's size taken as at least 86 μV/K and at most 500.", "If the real crystal has a gap, even HSE06 may leave it too narrow or closed, since the structure was relaxed without one, which can move the bonds that set it.", "The undoped values hang on the overlap, and the coefficient above all on the assumption that electrons and holes have the same relaxation time. At 300, 600 and 900 K the two sets disagree even in its sign, so the bands alone don't settle it.", "The highest power factor is sought among the dopings of 10¹⁷ to 10²¹ per cm³ that give the coefficient the carriers' own sign, and leave the Fermi level within 0.5 eV of the overlap. At 600 and 900 K it is still rising at one of those limits. At 300, 600 and 900 K its coefficient is under 100 μV/K in size, so the carriers' own conduction of heat would leave a poor thermoelectric.", "The remaining notes are on the crystal's structure and ground state.", "Learned potentials relaxed some other structures of this formula and put them higher, and DFT didn't calculate them, so one may still be lower."]}, "run_times": {"this_property": ["r²SCAN+SOC single point with band energies, 6 runs (12 atoms, 240 k-points): from 40 s (bands at 40 k-points) to 74 s (bands at 127 k-points) on 16 vCPUs (AMD EPYC), summing to 6.0 min.", "r²SCAN+SOC single point with band energies, 5 runs (12 atoms, 240 k-points): from 67 s (bands at 160 k-points) to 4.2 min (bands at 161 k-points) on 16 vCPUs (Intel Xeon), summing to 13 min.", "BoltzTraP2, band interpolation and Boltzmann transport, 4 runs (12 atoms, 13 bands): from 36 s to 82 s (both of those: 1,464 irreducible k-points) on 4 vCPUs (AMD EPYC), summing to 4.0 min.", "BoltzTraP2, band interpolation and search for valleys (12 atoms, 13 bands, 669 irreducible k-points): 13 s on 4 vCPUs (AMD EPYC).", "Together these used 5.2 vCPU-hours."]}}